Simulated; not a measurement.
{"film": "amorphous In–Ga–Zn oxide (In:Ga:Zn = 1:1:2)", "defect": "one H in an oxygen vacancy", "method": "Plane-wave PAW DFT in VASP 6.6.1, with the potentials In_d, Ga_d_GW, Zn, O and H, at 450 eV, in a periodic amorphous cell of about 72 metal atoms, made self-consistent at the one k-point (¼, ¼, ¼). Each run begins with a rough one in PBEsol, which in a charged cell gives a BRMIX warning, as it starts from neutral atoms. Every run is a single point at a structure that r²SCAN relaxed in our DFT code, in a cell that a learned potential had quenched. A defect's structure is a minimum from a search about one site. It needn't be the lowest there, nor its charge the stable one. The cell has one defect for about 100 O, and a uniform background cancels any charge. Its O are matched to the perfect film's by the least movement, which also names any vacant site, and a distance from the defect is from the nearest of that site and its H. r²SCAN and LAK are meta-GGAs, and HSE06 is a screened hybrid. A shift is a core electron's binding energy, as XPS sees it, less its element's mean in the perfect cell. An initial-state shift has no hole, and is that of the depth of r²SCAN's 1s level, for the metals too. A shift with the hole comes from the cost in total energy of taking an electron from one atom's O 1s, In 3d, Ga 2p or Zn 2p shell and out of the cell, while the valence electrons relax, without spin, and the atoms and the other core electrons are held. That cost less the 1s level's depth is set against its mean over eight O, or two atoms of that metal, drawn at random from the perfect cell, and the difference is added to the initial-state shift. A defect's cell is aligned with the perfect one on the levels of the half of the atoms that lie furthest from the defect. The atoms described are any hydroxyl's O, the nearest metal to any H on metal and, where electrons are trapped, the nearby metal or pair of metals whose spheres gain most s electrons in r²SCAN. Beside an H, those must also match the metals that hold the electrons in our DFT code. If that leaves no O or no metal, the most changed one is added, which is that within 4 Å whose 1s level the defect moves most, up or down. In, Ga and Zn count as bonded to O within 2.65, 2.35 and 2.5 Å, and to H within 2.45, 2.2 and 2.25, and H to O within 1.3.", "film's_making": "The film is modelled by 8 cubic, periodic and stoichiometric cells of 162 atoms, with no surface and no hydrogen of their own. A learned potential cooled each from a melt, at 30 K/ps from 1,900 to 700 K, at no pressure. Most compositions were cooled more slowly, but those like this one then tend to crystallise. r²SCAN relaxed the cells to zero pressure, though a cube keeps a shear stress of about 1 GPa, and aged them: it put a vacancy (neutral, and +2) or a proton at each O, or a hydride beside each metal atom, relaxed, undid that and relaxed again, and kept any form that was over 0.04 eV lower with no O–O or metal–metal bond. A wider search can still find lower ones. A sputtered or ALD film isn't made so, and its structure may differ.", "known_errors": "An initial-state shift can have the wrong sign beside a defect: in our first 450 or so defects, r²SCAN's hole added 0.4 to 1.0 eV at a hydroxyl, and took 0.3 to 1.0 eV from a metal with trapped electrons, 0.2 ± 0.1 from a hydride's metal and 0.1 ± 0.2 from an O beside a vacancy. Beside a charged defect that was alone, with no free carriers, the shifts would be roughly 0.2 eV higher for each positive charge and lower for each negative one, which can be 100% of them, and that isn't added. The few drawn atoms leave the zero of the shifts with a hole unsure by about 0.04 eV, or 8% of a shift of 0.5 eV. In five defects' cells, a cutoff of 600 eV or four k-points moved r²SCAN's shifts by at most 0.01 eV, or 2% of their mean size. Between gases, such shifts were within about 5% of those of PySCF with all electrons, though each metal had only two or three gases. No larger cell was tried, and no second code has repeated a film.", "lab_check": "Against hydroxyls' measured O 1s shifts in eight crystalline hydroxides and oxyhydroxides, r²SCAN's were 14% (0.16 eV) off on average, mostly too small, which passes our bar of 25%. LAK's and HSE06's were 12% off. In amorphous InGaZnO₄, ZnGa₂O₄ and ZnAl₂O₄, seven separations of O 1s from a metal's line, less the same in that metal's own oxide, were 92% (0.23 eV) off in r²SCAN, which misses that bar, though the sources themselves scatter by 0.1 to 0.3 eV. The shifts of metal–metal bonds in GaSe and InSe had the right sign and were 33% too small, but are too few for a test. No shift at a vacancy or a hydride was checked.", "series": "XPS shifts: single H atoms in oxygen vacancies in amorphous In–Ga–Zn oxide (In:Ga:Zn = 1:1:2)", "cell": {"name": "cell 3, site 122", "atoms_with_no_defect": "In18 Ga18 Zn36 O90", "side_Å": 12.61, "film's_density_g/cm³": 5.67}, "charge": "−1", "hydrogen_is": "H on metal", "metals_about_the_vacant_site_in_the_perfect_film": "InGaZn2", "atoms_within_4_Å_of_the_defect_or_described_below,_by_their_numbers_in_this_cell,_xyz_in_Å": "the vacant site: -0.95 -2.47 -1.55; H 161: 0.00 0.00 0.00; Zn 62: 1.32 -0.38 0.90; In 17: -0.26 -4.02 -1.64; Ga 31: -0.51 0.13 -1.95; In 15: -1.22 -2.38 0.51; Zn 64: -2.97 -2.08 -2.28; Zn 51: -0.97 0.39 2.10; O 154: -0.62 1.88 -1.35; O 94: -2.22 -0.40 -1.40; O 79: 0.41 -3.48 -3.55; O 149: 0.43 -1.84 1.85; O 112: 0.98 -0.77 -2.41; O 132: -3.42 -2.67 -0.37; O 72: 0.89 0.69 2.55; O 139: -2.87 -3.85 -3.09; O 138: -2.37 -0.91 1.59; O 140: 2.83 -1.01 -0.05; Zn 46: 2.61 0.18 -1.71; In 2: -2.52 1.83 -0.48; O 85: -1.68 -5.52 -0.89; Zn 68: 0.86 -1.72 -4.10; O 88: -1.98 1.98 1.68; Zn 60: 0.95 3.02 -0.97; O 155: 1.86 -4.51 -1.25; O 114: 1.03 3.27 0.99; O 111: 2.53 2.09 -1.52; O 110: -3.41 -1.04 -3.91; Zn 55: 2.58 -2.96 -0.28; O 81: -1.15 -3.94 2.03; Zn 37: -0.87 3.58 1.27; Zn 54: 0.86 -0.74 3.84", "about_this_form": ["A wider search in r²SCAN has since found a lower form at this site and charge.", "Its H is bonded as at charge +1, and metals nearby trap the two further electrons. Except in Ga-rich films with no In, such forms nearly always lie over their site's form at +1 in HSE06, even with the Fermi level at the conduction edge.", "The film doesn't go back once this defect is undone, so its changes include a lasting rearrangement."], "atoms": [{"line": "O 1s of atom 81", "is": "the most changed O within 4 Å", "neighbours_(and_how_many_O_each_metal_has)": "Ga at 1.88 Å (5 O), In at 2.04 Å (5 O), In at 2.18 Å (4 O)", "from_the_defect_Å": 3.87, "in_the_perfect_film": "Ga at 1.86 Å (4 O), In at 2.08 Å (5 O), In at 2.09 Å (5 O)", "moved_from_there_Å": 0.27, "initial-state_shift_in_r²SCAN_eV": -0.4, "of_which_the_change_from_the_perfect_film_eV": -0.94, "shift_with_the_hole_eV": {"r²SCAN": -0.46, "LAK": -0.45, "HSE06": -0.45}}, {"line": "Zn 2p of atom 62", "is": "the nearest metal to an H on metal", "neighbours": "O at 1.90, 1.96 and 2.00 Å; H at 1.64 Å; nearest metal Zn at 2.70 Å", "from_the_defect_Å": 1.64, "in_the_perfect_film": "O at 1.90, 1.95, 1.96 and 2.12 Å; nearest metal Zn at 2.86 Å", "moved_from_there_Å": 0.68, "initial-state_shift_in_r²SCAN_eV": 0.27, "of_which_the_change_from_the_perfect_film_eV": 0.09, "shift_with_the_hole_eV": {"r²SCAN": -0.21, "LAK": -0.31, "HSE06": -0.23}}, {"line": "In 3d of atom 17", "is": "a metal with a share of the trapped electrons", "neighbours": "O at 2.10, 2.20 and 2.21 Å; nearest metal In at 2.86 Å", "from_the_defect_Å": 1.7, "in_the_perfect_film": "O at 2.07, 2.10, 2.13, 2.15 and 2.38 Å; nearest metal Ga at 3.10 Å", "moved_from_there_Å": 0.49, "s_electrons_gained_in_r²SCAN": 0.13, "initial-state_shift_in_r²SCAN_eV": 0.35, "of_which_the_change_from_the_perfect_film_eV": 0.24, "shift_with_the_hole_eV": {"r²SCAN": -0.16, "LAK": -0.18, "HSE06": -0.18}}, {"line": "In 3d of atom 15", "is": "a metal with a share of the trapped electrons", "neighbours": "O at 2.16, 2.18, 2.19 and 2.38 Å; nearest metal In at 2.86 Å", "from_the_defect_Å": 2.07, "in_the_perfect_film": "O at 2.08, 2.11, 2.12, 2.12 and 2.16 Å; nearest metal Ga at 2.94 Å", "moved_from_there_Å": 0.31, "s_electrons_gained_in_r²SCAN": 0.1, "initial-state_shift_in_r²SCAN_eV": 0.17, "of_which_the_change_from_the_perfect_film_eV": 0.25, "shift_with_the_hole_eV": {"r²SCAN": -0.34, "LAK": -0.36, "HSE06": -0.4}}], "other_atoms_within_4_Å": {"columns": "the atom (and its neighbours), its distance from the defect in Å, its initial-state shift in r²SCAN, and the change in that from the perfect film, in eV", "rows": ["Ga 31 (4 O and 1 H, was 5 O) 2.02 -0.04 0.33", "Zn 64 (4 O, was 5 O) 2.18 0.33 0.57", "Zn 51 (4 O) 2.35 0.09 0.29", "O 154 (InGaZn2) 2.39 -0.23 0.34", "O 94 (InGaZn, was In2GaZn) 2.43 -0.15 0.44", "O 79 (InGaZn, was In2GaZn) 2.63 -0.20 -0.27", "O 149 (InGaZn2) 2.65 -0.94 -0.55", "O 112 (GaZn2) 2.71 -0.24 0.43", "O 132 (In2Zn2) 2.74 0.19 0.04", "O 72 (Zn4) 2.79 0.05 -0.21", "O 139 (InZn2) 2.82 -0.01 0.11", "O 138 (In2GaZn) 2.99 0.07 0.29", "O 140 (GaZn3) 3.00 0.06 0.15", "Zn 46 (4 O) 3.12 -0.30 0.23", "In 2 (6 O) 3.15 0.24 0.41", "O 85 (In2Zn) 3.21 -0.18 -0.17", "Zn 68 (4 O) 3.22 -0.20 -0.05", "O 88 (InZn3) 3.26 -0.05 0.09", "Zn 60 (4 O) 3.31 -0.33 0.01", "O 155 (In2Zn) 3.49 -0.17 -0.23", "O 114 (Zn4) 3.57 -0.26 -0.13", "O 111 (InZn2) 3.62 -0.71 -0.04", "O 110 (Ga2Zn) 3.70 0.06 0.03", "Zn 55 (4 O) 3.78 0.34 -0.23", "Zn 37 (4 O) 3.90 0.09 -0.01", "Zn 54 (5 O, was 4 O) 4.00 0.10 -0.06"]}, "initial-state_shifts_in_r²SCAN_of_the_cell's_89_O": {"mean_change_from_the_perfect_film_of_the_17_within_4_Å_eV": -0.04, "greatest_eV": {"here": 0.75, "at_the_same_sites_in_the_perfect_film": 0.84}, "number_over_+0.8_eV": {"here": 0, "at_the_same_sites_in_the_perfect_film": 1}}, "rough_addition_to_the_shifts_beside_the_defect_if_it_were_alone,_with_no_background_or_free_carriers,_as_a_point_charge_in_the_film's_calculated_static_permittivity_eV": -0.23, "mean_seconds_for_one_hole_on_16_vCPUs,_with_the_last_two_starting_from_r²SCAN's_orbitals": {"the start in PBEsol": 327, "r²SCAN": 552, "LAK": 634, "HSE06": 3268}, "run_times": ["r²SCAN ground state, with core levels and field gradients, in VASP, 2 runs (162 atoms): 415 to 491 s each on 16 vCPUs (Intel Xeon).", "single points with a core hole in r²SCAN, then LAK, then HSE06, in VASP, 4 runs (162 atoms): 3,084 to 7,564 s each on 16 vCPUs (AMD EPYC, Intel Xeon).", "LAK ground state, with core levels and field gradients, in VASP (162 atoms): 651 s on 16 vCPUs (Intel Xeon).", "HSE06 ground state, with core levels and field gradients, in VASP (162 atoms): 3,045 s on 16 vCPUs (AMD EPYC)."]}